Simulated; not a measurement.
{"film": "amorphous Sc₂O₃", "guest": "Ti", "method": "Plane-wave PAW DFT in our DFT code, at Γ, in fixed periodic cells with one added atom of the guest. Many starts were proposed by a learned potential, and r²SCAN found every structure here, with a cutoff of 330 eV, coarse grids and a held total spin. Energies are single points at those structures, with a free spin and the program's search for lower electronic states, in r²SCAN, r²SCAN+rVV10 and PBEsol at 570 eV, and in HSE06 and DD-PBE0 at 510 eV. (The cutoffs are smooth, and the program's warnings quote their upper ends, 10% higher.) Another method may prefer another site, spin or path than r²SCAN's. DD-PBE0 is PBE0 with 1/ε∞ of exact exchange, here 0.23. A full shell with a wide gap was tested for a magnetic state only in r²SCAN. There is no spin–orbit coupling, and no thermal or zero-point term. A cell's highest filled and lowest empty Kohn–Sham levels are given where they lie at the guest, shifted for its images, which can put them outside the gap.", "cells": "The film is modelled by 6 periodic cells, with no surface, which were chosen from 11 for a low energy and a wide gap. First the learned potential PET-MAD-S 1.6 quenched them from the melt at a median rate of about 300 K/ps, with springs to keep hot anions from pairing. r²SCAN, in an earlier build of our DFT code, then aged each by keeping whichever of over 100 local disturbances lowered it, and r²SCAN+rVV10 relaxed it to zero stress. This record uses 1 of them. Cell 1 is left out, as its film partly crystallised during the searches.", "check_against_measurements": "We found no measured energy of solution or charge level to check these against. Ten ions' bonds in silica, two silicate glasses and As₂Se₃ were a mean of 3.7% from those in X-ray absorption, and mostly too long, which missed our mark of 3%. The measured ions have compensating charges nearby, which these lack, and six are in a glass of another composition.", "known_errors": "Cells scatter by a median 0.14 eV, and in 10 trials another seed's first search moved the stablest energy by a mean of 0.15 eV (each about 6% of a typical one), and at worst by 0.65 eV. In cells four times as large, 9 energies at charge +1 moved by a mean of 0.02 eV (about 1%), 16 at +2 by 0.10 eV (2%), and 10 at higher charges by 0.25 eV (5%), and at worst by 0.53 eV. About a tenth of charged sites have a potential that is centred away from the guest, and can be further off. VASP's r²SCAN, at the same structures, differed from 21 energies of solution by a mean of 0.04 eV (1.5%). A search twice as hard found a site over 0.1 eV lower for 16 of 81 charges, and ended that much higher for 3. Real films have rarer and deeper sites, and other defects, than a few small cells do, and their density may differ.", "film_alone": {"atoms_in_a_cell": {"O": 63, "Sc": 42}, "density_g_per_cm3": 3.86, "r²SCAN_permittivity_at_Γ_as_a_median_of_three_cells": {"static": 20.17, "optical": 4.29}, "gap_at_Γ_eV": {"r²SCAN": 4.41, "r²SCAN+rVV10": 4.39, "PBEsol": 3.89, "HSE06": 5.64, "DD-PBE0": 6.2}}, "definitions": "An energy of solution is that of moving one atom from its own crystal (hcp Ti, relaxed in each semilocal method on a dense mesh), or from the vacuum, to the lowest site found in a cell. Any electrons go to or from the middle of that method's gap. A real contact sets another Fermi level, and each eV higher adds the charge × 1 eV, so a negative energy needn't mean that the metal dissolves. A charge is the whole cell's, and needn't be the guest's oxidation state. Its images are corrected by Kumagai and Oba's scheme. Charges from 0 to +4 were tried. A learned potential relaxed over 100 starts in a cell, in its voids and its bonds, and at each charge r²SCAN relaxed the lowest few and some others. In cell 1 r²SCAN also started from low sites found there for Al, Mo and Ru. The guest replaces no atom, so a slow reaction with the film could end lower. A charge has values only if r²SCAN leaves no loose electron, hole or spin in the film in at least half of the cells, though the film's own bonds may take up or give a pair of electrons. A level under 0 or over the gap lies in a band. Two of the film's atoms count as bonded up to 0.33 Å over their covalent radii's sum, unless both are Si, Ge, B or P and they share two or more N, O or C neighbours. A bond is listed as broken or made only if their distance also changes by over 0.5 Å, and a metal's contacts with metals, Si or Ge aren't listed.", "stablest_charge_at_mid-gap": {"r²SCAN": "+4", "r²SCAN+rVV10": "+4", "PBEsol": "+4", "HSE06": "+4", "DD-PBE0": "+4"}, "its_mean_energy_of_solution_eV": {"from_its_crystal": {"r²SCAN": -5.0, "r²SCAN+rVV10": -5.2, "PBEsol": -4.6}, "from_the_free_atom": {"r²SCAN": -9.64, "r²SCAN+rVV10": -10.08, "PBEsol": -10.42, "HSE06": -9.24, "DD-PBE0": -9.3}}, "references'_moments_μB": {"the_free_atom": {"r²SCAN": 4.0, "r²SCAN+rVV10": 4.0, "PBEsol": 4.0, "HSE06": 2.0, "DD-PBE0": 2.0}}, "mean_charge_levels_over_the_valence_edge_eV": {"r²SCAN": {"+4/+3": 3.2}, "r²SCAN+rVV10": {"+4/+3": 3.19}, "PBEsol": {"+4/+3": 3.05}, "HSE06": {"+4/+3": 3.7}, "DD-PBE0": {"+4/+3": 4.0}}, "methods_agree_on": {"the_stablest_charge": true, "the_sign_from_its_crystal": true, "the_sign_from_the_free_atom": true}, "by_charge": {"+3": {"mean_from_its_crystal_eV": {"r²SCAN": -4.0, "r²SCAN+rVV10": -4.2, "PBEsol": -3.49}, "mean_from_the_free_atom_eV": {"r²SCAN": -8.65, "r²SCAN+rVV10": -9.08, "PBEsol": -9.31, "HSE06": -8.36, "DD-PBE0": -8.41}, "r²SCAN_lowest_sites": {"cell 2": {"from_its_crystal_eV": -4.0, "charge_correction_in_that_eV": 0.44, "film's_bonds_changed": {"broken": {"Sc–O": 23}, "made": {"Sc–O": 27}}, "neighbours_Å": "O 1.87, O 2.00, O 2.07, O 2.09, O 2.17, O 2.31", "guest's_Bader_charge_e": 2.05, "cell's_moment_μB": 1.0, "guest's_Hirshfeld_moment_μB": 0.71, "highest_filled_level": {"over_the_film's_valence_edge_eV": 3.11, "share_on_the_guest": 0.64}, "atoms_within_3.6_Å_of_the_guest_xyz": "O -1.53 -0.90 -0.58; O -1.13 1.01 1.31; O 1.48 -0.91 -1.12; O 0.61 -1.06 1.70; O -0.41 1.54 -1.47; O 1.87 1.24 0.55; Sc -1.62 2.49 0.03; Sc 1.85 -2.39 0.35; Sc -2.87 -0.16 1.01; Sc 2.65 0.81 -1.42; Sc 1.17 0.40 3.05; O -2.27 -1.86 2.03"}}}, "+4": {"mean_from_its_crystal_eV": {"r²SCAN": -5.0, "r²SCAN+rVV10": -5.2, "PBEsol": -4.6}, "mean_from_the_free_atom_eV": {"r²SCAN": -9.64, "r²SCAN+rVV10": -10.08, "PBEsol": -10.42, "HSE06": -9.24, "DD-PBE0": -9.3}, "r²SCAN_lowest_sites": {"cell 2": {"from_its_crystal_eV": -5.0, "charge_correction_in_that_eV": 0.92, "film's_bonds_changed": {"broken": {"Sc–O": 23}, "made": {"Sc–O": 28}}, "neighbours_Å": "O 1.79, O 1.90, O 1.97, O 2.03, O 2.05, O 2.41", "guest's_Bader_charge_e": 2.32, "cell's_moment_μB": 0, "lowest_empty_level": {"over_the_film's_valence_edge_eV": 3.29, "share_on_the_guest": 0.58}, "atoms_within_3.6_Å_of_the_guest_xyz": "O -1.43 -0.95 -0.51; O -1.03 1.00 1.25; O 1.45 -0.84 -1.05; O 0.65 -1.01 1.64; O -0.35 1.50 -1.36; O 1.95 1.29 0.59; Sc -1.60 2.55 0.06; Sc -2.87 -0.13 1.07; Sc 1.91 -2.39 0.41; Sc 2.72 0.86 -1.36; Sc 1.23 0.43 3.07; O -2.22 -1.81 2.08"}}}}, "charges_with_no_value": {"0": "In r²SCAN an electron lies in the film, away from the guest, in most or all of the cells.", "+1": "In r²SCAN an electron lies in the film, away from the guest, in most or all of the cells.", "+2": "In r²SCAN an electron lies in the film, away from the guest, in most or all of the cells."}, "notes_on_the_results": {"doubts": ["At charge +3 in cell 2, a site that was lower only by the film's own settling was passed over.", "At charge +4 in cell 2, a site that was lower only by the film's own settling was passed over."]}, "run_times": ["the guest's starting places, by geometry alone: 7 s on 4 vCPUs (AMD EPYC 9755).", "relaxations with a learned potential, and not DFT, 10 runs (106 atoms): 6 to 18 s each on one shared H100.", "relaxations at each charge, in r²SCAN at the searches' cutoff, in our DFT code (106 atoms): 187 s on one H100.", "relaxations at each charge, in r²SCAN at the searches' cutoff, in our DFT code, 2 runs (106 atoms): 1,670 to 2,355 s each on 4 vCPUs (AMD EPYC 9755).", "single points in r²SCAN, then r²SCAN+rVV10, then PBEsol, with the search for lower states, in our DFT code, 6 runs (105 to 106 atoms): 104 to 603 s each on 8 vCPUs (AMD EPYC, AMD EPYC 9755).", "single points in HSE06, then DD-PBE0, with the search for lower states, in our DFT code (105 atoms): 17 s on one H200.", "relaxations of the film with the guest taken out, in r²SCAN at the searches' cutoff, in our DFT code, 5 runs (105 atoms): 164 to 1,951 s each on 4 vCPUs (AMD EPYC 9755).", "single points in r²SCAN, with the search for lower states, in our DFT code, 5 runs (105 atoms): 68 to 506 s each on 8 vCPUs (AMD EPYC 9755).", "single points in HSE06, then DD-PBE0, with the search for lower states, in our DFT code, 5 runs (106 atoms): 18 to 54 s each on one H100.", "the free atom in r²SCAN, in our DFT code (1 atoms): 245 s on 8 vCPUs (AMD EPYC).", "the free atom in r²SCAN+rVV10, in our DFT code (1 atoms): 95 s on 8 vCPUs (AMD EPYC).", "the free atom in PBEsol, in our DFT code (1 atoms): 60 s on 8 vCPUs (AMD EPYC).", "the free atom in HSE06, in our DFT code (1 atoms): 80 s on 8 vCPUs (AMD EPYC).", "the free atom in DD-PBE0, in our DFT code (1 atoms): 108 s on 8 vCPUs (AMD EPYC).", "the guest's own crystal, relaxed in r²SCAN, in our DFT code (2 atoms): 14 s on 8 vCPUs (AMD EPYC).", "the guest's own crystal, relaxed in r²SCAN+rVV10, in our DFT code (2 atoms): 18 s on 8 vCPUs (AMD EPYC).", "the guest's own crystal, relaxed in PBEsol, in our DFT code (2 atoms): 10 s on 8 vCPUs (AMD EPYC)."]}